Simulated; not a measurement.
{"formula": "C6H6I2N2O", "space_group": "P-1", "property": "orbital make-up of the electronic states", "method": {"name": "r²SCAN+rVV10, with Löwdin's projections of the states", "program": "our DFT code", "known_error": "In our tests on 61 crystals, our DFT code and VASP agreed within 0.05 eV on a centre and 1 point on a share nine times in ten, but another choice of orbitals often changes a share by 10 to 60% of itself, and typically moves a centre by 0.1 eV, or by 0.3 for an early metal's d and 0.7 for a metal's p."}, "notes": ["Our DFT code projects the states on free atoms' orbitals, made orthogonal by Löwdin's method, and our own script averages over energy, so counts and shares are approximate.", "A shell's centre is the mean energy of the middle 80% of its filled states, over all its element's atoms, and its marks are the means around their 10% and 90% points. Its count includes its share of the bonds, so a formally empty shell has one too.", "Energies are from the valence-band top, and states are counted down to −12 eV. A shell may have gaps between its marks, so its centre is a mean and needn't be a level. Weight in a distant band can pull a mark far out, and the centre too.", "The shares of the highest filled and the lowest empty state are means over any states that are degenerate with them. Those within 0.3 eV can differ, since a flatter band nearby can outweigh that state.", "The rest of the states lies in shells that aren't named, such as most elements' outer s, or in no orbital, as between the atoms.", "These states are calculated without spin–orbit coupling, which would split I 5p.", "The remaining notes are on the crystal's structure and ground state.", "In a crystal of molecules, the gap in r²SCAN+rVV10 was typically 35 to 45% narrower than by G₀W₀ in our tests.", "With spin–orbit coupling a gap in r²SCAN+rVV10 is usually too narrow, so it needn't be nearer the real one than the gap without."], "caution": "Some of these results are doubtful; see the notes after them.", "values": {"filled_shells": {"C 2p": {"electrons_per_atom": 2.6, "centre_eV": -5.51, "lower_mark_eV": -10.0, "upper_mark_eV": -1.8}, "H 1s": {"electrons_per_atom": 0.6, "centre_eV": -6.75, "lower_mark_eV": -10.4, "upper_mark_eV": -3.9}, "O 2p": {"electrons_per_atom": 4.6, "centre_eV": -3.05, "lower_mark_eV": -6.6, "upper_mark_eV": -0.9}, "N 2p": {"electrons_per_atom": 3.8, "centre_eV": -5.44, "lower_mark_eV": -10.1, "upper_mark_eV": -1.2}, "I 5p": {"electrons_per_atom": 5.0, "centre_eV": -1.3, "lower_mark_eV": -3.7, "upper_mark_eV": -0.2}}, "shares_within_0.3_eV_of_the_valence_band_top_percent": {"I 5p": 95, "C 2p": 2, "N 2p": 1, "O 2p": 1, "the rest": 1}, "shares_within_0.3_eV_of_the_conduction_band_bottom_percent": {"I 5p": 56, "C 2p": 17, "N 2p": 14, "O 2p": 2, "H 1s": 2, "the rest": 10}, "shares_of_the_highest_filled_state_percent": {"I 5p": 98, "C 2p": 1, "the rest": 1}, "shares_of_the_lowest_empty_state_percent": {"I 5p": 65, "N 2p": 12, "C 2p": 9, "H 1s": 3, "O 2p": 1, "the rest": 10}}, "structure": {"cell": {"a": 7.573, "b": 7.596, "c": 8.148, "alpha": 80.56, "beta": 72.32, "gamma": 86.56}, "sites": [["C", "2i", 0.0522, 0.2435, 0.4], ["C", "2i", 0.0556, 0.7145, 0.4402], ["C", "2i", 0.1381, 0.1214, 0.7017], ["C", "2i", 0.2077, 0.1339, 0.3931], ["C", "2i", 0.2482, 0.0697, 0.548], ["C", "2i", 0.3318, 0.0763, 0.2281], ["H", "2i", 0.0085, 0.294, 0.286], ["H", "2i", 0.1813, 0.6345, 0.4273], ["H", "2i", 0.1673, 0.0782, 0.8244], ["H", "2i", 0.2443, 0.2806, 0.0721], ["H", "2i", 0.3636, 0.9793, 0.549], ["H", "2i", 0.4055, 0.133, 0.9632], ["O", "2i", 0.441, 0.9499, 0.2371], ["N", "2i", 0.0108, 0.7737, 0.2945], ["N", "2i", 0.3149, 0.1639, 0.0771], ["I", "2i", 0.187, 0.6781, 0.0287], ["I", "2i", 0.3907, 0.549, 0.7163]], "relaxed_in": "r²SCAN+rVV10", "starting_structure": "a measured one from the Crystallography Open Database"}, "ground_state": {"method": "r²SCAN+rVV10", "program": "our DFT code", "energy_above_hull_meV_per_atom": 215, "magnetic_order": "none"}, "notes_on_the_results": {"notes": ["What a shell has below the lowest energy that is counted, as in the 2s bands of N, O and F, is left out, so its count can be short. That limit may run through a band here, so the marks and centres of H 1s and N 2p may depend on it."]}, "run_times": {"this_property": ["Our DFT code, r²SCAN+rVV10 single point with density of states (34 atoms, 4×4×4 k-mesh, 8×8×8 k-mesh for the density of states): 75 s on 16 vCPUs (AMD EPYC)."]}}